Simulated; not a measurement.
{"formula": "Lu3Co", "space_group": "Pnma", "property": "magnetic ground state among collinear orders", "method": {"name": "r²SCAN", "program": "dft", "known_error": "On metals of V to Ni other than oxides and halides in our tests, it told rightly whether a magnet has a net moment or is an antiferromagnet in 82 of 96, made strong magnets' net moments 14% too large on average, and gave moments to 13 of 22 that have no magnetic order. Its competing phases and elements may have used any of our builds. Put on one zero, their energies agreed within 0.13 meV per atom in nine of ten, but about one magnetic run in fifty ended in another state."}, "notes": ["The moments are spins alone, and a site's is that within a sphere whose radius is about 0.4 of its atom's shortest bond.", "r²SCAN puts the magnetic metals Cr, Fe and Co too low in energy beside many of their compounds, so one that has been made can seem unstable, most of all where that element is among its competing phases.", "Plain r²SCAN's moments in the antiferromagnetic metals that we tested were about right where the measured ones are large, but 1 to 2 μB too high where those are about 2 μB or less. Plain r²SCAN also gives moments, small or large, to many metals that have no magnetic order."], "caution": "Some of these results are doubtful; see the notes after them.", "structure": {"cell": {"a": 6.758, "b": 8.991, "c": 6.096}, "sites": [["Lu", "4c", 0.0426, 0.25, 0.1318], ["Lu", "8d", 0.1759, 0.0652, 0.6783], ["Co", "4c", 0.3915, 0.25, 0.964]], "relaxed_in": "r²SCAN", "starting_structure": "a calculated one from the Materials Project"}, "values": {"magnetic_order": "antiferromagnetic", "kind_of_order_is_decided_in_this_method": false, "net_moment_μB_per_formula_unit": 0.0, "site_moments_μB": {"Co": [0.38, -0.38]}, "list_of_orders": [{"order": "the ground state's order (spins opposed in all of the Co–Co pairs at 4.27 Å)", "energy_meV_per_magnetic_atom": -0.9}, {"order": "no moments", "energy_meV_per_magnetic_atom": 0}]}, "ground_state": {"method": "r²SCAN", "program": "dft", "energy_above_hull_meV_per_atom": 9}, "notes_on_the_results": {"notes": ["By their coarse meshes of k-points, the list's energies can be several meV off.", "The magnetic order is undecided, since the lowest states are too close to rank with confidence. The values are for one of them. Spins are opposed in all of the Co–Co pairs at 4.27 Å and in all at 4.75 Å. The spins form alternating (011) layers, 2.2 to 2.9 Å apart. DFT often gives a metal weak moments that the real one lacks, so this one's may not be real.", "This is the lowest state found from 12 collinear starts. The list's distances and energies, per Co, are from rougher runs with fewer k-points, on the structure relaxed from parallel spins. With the full k-points, and relaxed only where that promised a gain, this state lies 0.9 meV per Co below the state without moments. Relaxing this order promised next to no gain, so its structure is the one to which the parallel start relaxed."]}}